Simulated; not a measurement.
{"formula": "IrPd4In5", "space_group": "P4/mmm", "property": "orbital make-up of the electronic states", "method": {"name": "r²SCAN, with Löwdin's projections of the states", "program": "our DFT code", "known_error": "In our tests on 61 crystals, our DFT code and VASP agreed within 0.05 eV on a centre and 1 point on a share nine times in ten, but another choice of orbitals often changes a share by 10 to 60% of itself, and typically moves a centre by 0.1 eV, or by 0.3 for an early metal's d and 0.7 for a metal's p."}, "notes": ["Our DFT code projects the states on free atoms' orbitals, made orthogonal by Löwdin's method, and our own script averages over energy, so counts and shares are approximate.", "A shell's centre is the mean energy of the middle 80% of its filled states, over all its element's atoms, and its marks are the means around their 10% and 90% points. Its count includes its share of the bonds, so a formally empty shell has one too.", "Energies are from the Fermi level, and states are counted down to −12 eV, or −17 for In 5s and In 5p. A shell may have gaps between its marks, so its centre is a mean and needn't be a level. Weight in a distant band can pull a mark far out, and the centre too.", "Densities of states are of both spins, and are converged to about 5%, except beside narrow peaks and in dips. Those at the Fermi level are averaged over about 0.1 eV, so beside a steep edge they take in its tail.", "The rest of the states lies in shells that aren't named, such as most elements' outer s, or in no orbital, as between the atoms. Most metals' empty p shells aren't projected on, so their neighbours' counts and shares take in part of that weight.", "These states are calculated without spin–orbit coupling, which would split In 5p and Ir 5d."], "values": {"filled_shells": {"Ir 5d": {"electrons_per_atom": 8.2, "centre_eV": -2.79, "lower_mark_eV": -5.0, "upper_mark_eV": -1.3}, "Pd 4d": {"electrons_per_atom": 9.4, "centre_eV": -3.39, "lower_mark_eV": -5.0, "upper_mark_eV": -2.0}, "In 5s": {"electrons_per_atom": 1.0, "centre_eV": -6.99, "lower_mark_eV": -9.3, "upper_mark_eV": -3.0}, "In 5p": {"electrons_per_atom": 2.1, "centre_eV": -4.14, "lower_mark_eV": -8.0, "upper_mark_eV": -0.8}}, "states_at_the_fermi_level_per_eV_per_atom": 0.31, "mean_states_per_eV_per_atom_in_ranges_from_the_fermi_level": {"−1.5 to 0 eV": 0.38, "−0.3 to 0 eV": 0.32, "0 to 0.3 eV": 0.31, "0 to 1.5 eV": 0.29}, "shares_at_the_fermi_level_percent": {"In 5p": 41, "Pd 4d": 25, "Ir 5d": 15, "In 5s": 10, "the rest": 8}, "states_at_the_fermi_level_per_eV_per_atom_of_its_element": {"Ir 5d": 0.46, "Pd 4d": 0.2, "In 5s": 0.064, "In 5p": 0.26}}, "structure": {"cell": {"a": 3.178, "c": 17.104}, "sites": [["Ir", "1a", 0, 0, 0], ["Pd", "2g", 0, 0, 0.1995], ["Pd", "2g", 0, 0, 0.4002], ["In", "1d", 0.5, 0.5, 0.5], ["In", "2h", 0.5, 0.5, 0.0991], ["In", "2h", 0.5, 0.5, 0.3001]], "relaxed_in": "r²SCAN", "starting_structure": "a calculated one from the Alexandria database"}, "ground_state": {"method": "r²SCAN", "program": "our DFT code", "energy_above_hull_meV_per_atom": 31, "magnetic_order": "none"}, "notes_on_the_results": {"notes": ["Within 1.5 eV of the Fermi level the density of states, per eV and atom and averaged over about 0.1 eV, is highest (0.49) at the lower end of that range. Within 1.5 eV of the Fermi level it is lowest (0.21) at +1.20 eV."]}, "run_times": {"this_property": ["Our DFT code, r²SCAN single point with density of states (10 atoms, 363 k-points, 1,764-point k-mesh for the density of states): 20 s on 16 vCPUs (AMD EPYC)."]}}